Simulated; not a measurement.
{"formula": "Mg3Pd12Al", "space_group": "P4/mmm", "property": "Bader charges", "method": {"name": "r²SCAN, with Bader's analysis of the density", "program": "our DFT code", "known_error": "In our tests on over 100 crystals, our DFT code's and VASP's mean charges of an element differed by 0.01 e in the median, and by about 0.3 e at most, in perchlorates, where our DFT code's match a calculation with all the electrons."}, "notes": ["Sites are numbered by element in the order of the structure's list, and are given only where an element's atoms differ by 0.05 e or more.", "A Bader charge is not an oxidation state: in a salt it's usually smaller, and in an alloy it also counts how the atoms share the space.", "Our own script averages the atoms' charges, and gives any maximum of the density on a bond between two like atoms of a non-metal or metalloid to those atoms.", "Electrons between the atoms, as in an electride, count as an atom's unless the density has a maximum there."], "values": {"mean_charges_e": {"Mg": 1.62, "Pd": -0.55, "Al": 1.78}, "charges_of_unlike_sites_e": {"Pd1": -0.55, "Pd2": -0.48, "Pd3": -0.57, "Pd4": -0.54, "Pd5": -0.59}, "mean_basin_volumes_Å3": {"Mg": 5.4, "Pd": 18.1, "Al": 7.0}}, "structure": {"cell": {"a": 3.922, "c": 15.623}, "sites": [["Mg", "1a", 0, 0, 0], ["Mg", "2g", 0, 0, 0.2533], ["Pd", "1c", 0.5, 0.5, 0], ["Pd", "1d", 0.5, 0.5, 0.5], ["Pd", "2h", 0.5, 0.5, 0.2525], ["Pd", "4i", 0, 0.5, 0.1264], ["Pd", "4i", 0, 0.5, 0.3804], ["Al", "1b", 0, 0, 0.5]], "relaxed_in": "r²SCAN", "starting_structure": "a calculated one from the Alexandria database"}, "ground_state": {"method": "r²SCAN", "program": "our DFT code", "energy_above_hull_meV_per_atom": 20, "magnetic_order": "none"}, "run_times": {"this_property": ["Our DFT code, r²SCAN single point with Bader charges (16 atoms, 864 k-points): 15 s on 16 vCPUs (AMD EPYC)."]}}